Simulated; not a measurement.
{"material": "Fm-3m ZrN(100) on P2₁/c Pd₇Se₂(10-1)", "family": "joints between two conductors", "design": {"substrate": "Pd7Se2", "film": "ZrN", "fit": 1}, "method": "One abrupt interface between two stoichiometric slabs in vacuum, at 0 K, with the film strained to the substrate. Indices are on the axes of each space group's standard setting. Each crystal was relaxed beforehand in r²SCAN+rVV10 in VASP. The learned potential PET-MAD ranked its faces and endings, and with D3 chose the arrangement, and but for magnetic metals and some other magnets set the film's thinning and inner displacements and each slab's far face, which DFT holds as they are. r²SCAN+rVV10 in our DFT code (PAW, 480 eV, dipole correction) relaxed up to 6 Å on each side of the interface, and the same atoms of each slab alone, for up to three pairs of endings. The values are those of the pair with the highest work of separation less the cost of its two cuts, which is the potential's less what the bare slabs gain in DFT.", "check_against_measurements": {"summary": "The works were compared with published values for 30 pairs. The 6 pairs of solid elements, whose values rest on estimated surface energies, were 0.27 J/m² off (root mean square), but the 24 of a metal on a carbide, nitride or boride, mostly measured as liquid drops and then raised by 28% (the median by which the solid metals' calculated surface energies exceed their liquids' measured surface tensions), were 1.3 J/m² too high on average, and their differences hardly beat predicting none (1.15 against 1.26 J/m²). The work functions of 41 faces, nearly all of elements, were 0.31 eV off, and 0.11 eV too low on average. Works between other compounds, and the distance, are unchecked. About a fifth of the library was added after this comparison: most of its magnets, ordered alloys and semimetals, every crystal of over 24 atoms, and those with Pr, Nd or a noble gas.", "properties": {"work of separation": {"bar": "missed, with an error in a change of 1.18 J/m², against a bar of 0.45 and 1.44 for predicting no change", "least_change_taken_as_resolved": "1.45 J/m²"}, "contact potential": {"bar": "missed, with an error in a change of 0.41 eV, against a bar of 0.30 and 0.82 for predicting no change", "least_change_taken_as_resolved": "0.45 eV"}}}, "warnings": ["Nothing tests how far the two crystals would react in time, or whether this interface could be grown. Other faces, endings or oxygen contents can give very different values."], "caution": "Some of these results are doubtful; see the notes after them.", "substrate": {"formula": "Pd7Se2", "space_group": "P2_1/c", "lattice_lengths_A": [5.568, 5.364, 9.458], "face": "(10-1)", "cells_in_the_ending": 1, "outer_planes_before_relaxing": "Pd, Se at 0.5 Å, Pd₃ at 1.0 Å, Pd₃ at 1.4 Å", "on_the_relaxed_bare_face": "each element's outermost atom lies at a depth of 0.0 Å for Pd and 0.1 Å for Se", "bare_work_function_eV": 5.03}, "film": {"formula": "ZrN", "space_group": "Fm-3m", "lattice_lengths_A": [4.58, 4.58, 4.58], "face": "(100)", "cells_in_the_ending": 1, "outer_planes_before_relaxing": "ZrN, ZrN at 2.3 Å", "on_the_relaxed_bare_face": "each element's outermost atom lies at a depth of 0.0 Å for N and 0.1 Å for Zr", "note": "The lattice lengths are the unstrained crystal's, and the bare levels the strained film's.", "bare_work_function_eV": 2.31}, "fit": "10 cells of ZrN(100) on 2 of Pd₇Se₂(10-1), with [021] along [101], in 114.4 Å² and 210 atoms; the film is strained by +4.8% and +4.1% in the plane and −1.5% along its normal", "values": {"work_of_separation_J_per_m2": 2.5, "shortest_distance_across_A": 2.01, "contact_potential_eV": -2.72}, "standard_errors": {}, "definitions": {"work_of_separation_J_per_m2": "The energy to part the interface into two relaxed slabs, with the film still strained.", "shortest_distance_across_A": "The shortest distance between an atom of the substrate and one of the film.", "contact_potential_eV": "The film's work function less the substrate's, on the bare faces that join."}, "search": ["the learned potential PET-MAD, with D3's dispersion, relaxed 48 placings of 3 pairs of endings, and has a work of separation of 2.52 J/m² for this one", "Pd₇Se₂ ends, before relaxing and in one cell of its face, in Pd, Se at 0.5 Å, Pd₃ at 1.0 Å, Pd₃ at 1.4 Å", "ZrN ends, before relaxing and in one cell of its face, in ZrN, ZrN at 2.3 Å"], "other_endings": ["in the same DFT with Pd₇Se₂ ending in Se, Pd₃ at 0.5 Å, Pd₃ at 0.9 Å, Se at 1.4 Å, which ranks 0.18 J/m² behind: contact potential −2.75 eV and work of separation 2.32 J/m², with a bare work function of 5.06 eV for Pd₇Se₂ and N–Pd nearest across (its joined cell's furthest atom, of Pd, moved 1.54 Å; less sure, for a rearranged joined cell)", "in the same DFT with Pd₇Se₂ ending in Se, Pd at 0.5 Å, Se at 1.0 Å, Pd₃ at 1.5 Å, which ranks 0.59 J/m² behind: contact potential −2.73 eV and work of separation 1.99 J/m², with a bare work function of 5.04 eV for Pd₇Se₂ and N–Pd nearest across (its joined cell's furthest atom, of Se, moved 1.30 Å; less sure, for a rearranged joined cell)"], "bonding": "shortest distance across 2.01 Å (N–Pd, the film's atom first); contacts within 1.17 times their covalent radii and 0.7 Å of both atoms' shortest: N–Pd 7.0 per nm² at 2.01–2.30 Å, Zr–Pd 8.7 per nm² at 2.66–2.95 Å, Zr–Se 3.5 per nm² at 2.70–3.38 Å", "structure": {"cell_A": [[0.0, 10.662, 0.0], [-10.728, 0.0, 0.0], [0.0, 0.0, 38.4]], "symbols": "Se Pd Pd Pd Pd Pd Pd Se Pd Se Pd Pd Pd Pd Pd Pd Se Pd Se Pd Pd Pd Pd Pd Pd Se Pd Se Pd Pd Pd Pd Pd Pd Se Pd Se Pd Pd Pd Pd Pd Pd Se Pd Se Pd Pd Pd Pd Pd Pd Se Pd Se Pd Pd Pd Pd Pd Pd Se Pd Se Pd Pd Pd Pd Pd Pd Se Pd Se Pd Pd Pd Pd Pd Pd Se Pd Se Pd Pd Pd Pd Pd Pd Se Pd Zr N Zr N Zr N Zr N Zr N Zr N Zr N Zr N Zr N Zr N Zr N Zr N Zr N Zr N Zr N Zr N Zr N Zr N Zr N Zr N Zr N Zr N Zr N Zr N Zr N Zr N Zr N Zr N Zr N Zr N Zr N Zr N Zr N Zr N Zr N Zr N Zr N Zr N Zr N Zr N Zr N Zr N Zr N Zr N Zr N Zr N Zr N Zr N Zr N Zr N Zr N Zr N Zr N Zr N Zr N Zr N Zr N Zr N Zr N Zr N", "substrate_atoms": 90, "positions_from_the_learned_potential_A": [[-1.46, 5.78, 6.9], [-0.44, 3.08, 7.46], [-0.81, 0.15, 7.47], [-3.32, 7.18, 7.65], [-0.63, 8.04, 7.85], [-3.08, 4.17, 7.75], [-3.36, 1.36, 8.04], [-4.03, 9.57, 7.7], [-5.27, 5.48, 8.75], [-1.24, 1.71, 9.27], [-2.41, 9.52, 9.58], [-2.06, 6.74, 9.97], [-4.51, 2.97, 9.95], [-1.83, 3.95, 10.2], [-5.03, 10.63, 10.08], [-4.72, 7.83, 10.42], [-3.89, 5.25, 10.75], [-2.71, 1.37, 11.21], [-1.41, 8.42, 11.68], [-0.53, 5.65, 12.13], [-0.43, 2.8, 12.32], [-3.52, 9.56, 12.32], [-0.84, 10.62, 12.62], [-3.11, 6.71, 12.62], [-3.21, 3.86, 12.81], [-4.13, 1.18, 13.15], [-5.44, 8.07, 13.71], [-1.17, 4.27, 14.1], [-2.16, 1.27, 14.61], [-2.4, 8.95, 14.95], [-4.5, 5.63, 14.8], [-1.88, 6.31, 15.06], [-4.78, 2.74, 15.02], [-4.58, 10.6, 15.42], [-4.53, 8.02, 16.03], [-2.34, 3.63, 16.06], [-1.75, 0.04, 16.73], [-0.72, 7.48, 17.19], [-1.2, 4.96, 18.19], [-3.82, 0.88, 18.08], [-1.0, 1.98, 18.12], [-2.93, 8.81, 18.12], [-3.49, 6.15, 17.37], [-4.16, 3.62, 17.61], [-6.57, 10.63, 18.43], [-6.82, 5.78, 6.9], [-5.8, 3.08, 7.46], [-6.18, 0.15, 7.47], [-8.69, 7.18, 7.65], [-6.0, 8.04, 7.85], [-8.44, 4.17, 7.75], [-8.73, 1.36, 8.04], [-9.39, 9.57, 7.7], [-10.64, 5.48, 8.75], [-6.6, 1.71, 9.27], [-7.77, 9.52, 9.58], [-7.42, 6.74, 9.97], [-9.88, 2.97, 9.95], [-7.19, 3.95, 10.2], [-10.4, 10.63, 10.08], [-10.09, 7.83, 10.42], [-9.26, 5.25, 10.75], [-8.07, 1.37, 11.21], [-6.78, 8.42, 11.68], [-5.9, 5.65, 12.13], [-5.8, 2.8, 12.32], [-8.89, 9.56, 12.32], [-6.21, 10.62, 12.62], [-8.48, 6.71, 12.62], [-8.58, 3.86, 12.81], [-9.53, 1.12, 13.24], [-0.09, 8.03, 13.68], [-6.52, 4.44, 14.18], [-7.46, 1.79, 14.37], [-7.8, 9.21, 14.63], [-9.85, 5.48, 14.68], [-7.23, 6.61, 15.4], [-10.4, 2.54, 15.16], [-10.36, 10.35, 15.33], [-9.5, 7.63, 15.73], [-8.03, 3.99, 15.98], [-6.9, 0.2, 16.12], [-5.78, 7.84, 18.16], [-6.17, 5.2, 17.56], [-8.9, 1.31, 17.23], [-6.3, 2.44, 17.37], [-8.26, 8.88, 17.35], [-8.86, 6.23, 18.1], [-9.84, 3.73, 17.51], [-10.66, 9.92, 18.21], [-7.01, 0.06, 31.34], [-5.93, 2.2, 31.5], [-9.15, 1.13, 29.19], [-7.01, 0.06, 29.23], [-7.01, 0.06, 26.95], [-8.08, 8.59, 26.95], [-9.15, 1.13, 24.69], [-7.01, 0.06, 24.69], [-7.03, 0.06, 22.47], [-9.16, 1.13, 22.34], [-9.14, 1.14, 20.06], [-7.09, 0.08, 20.39], [-3.79, 1.13, 31.34], [-2.71, 3.26, 31.5], [-5.94, 2.19, 29.19], [-3.79, 1.13, 29.23], [-3.79, 1.13, 26.95], [-4.86, 9.66, 26.95], [-5.94, 2.2, 24.69], [-3.79, 1.13, 24.69], [-3.79, 1.16, 22.46], [-5.93, 2.2, 22.37], [-5.95, 2.27, 20.14], [-3.78, 1.14, 20.29], [-0.57, 2.2, 31.34], [-10.22, 4.33, 31.5], [-2.72, 3.26, 29.19], [-0.57, 2.2, 29.23], [-0.57, 2.2, 26.95], [-1.64, 0.06, 26.95], [-2.72, 3.26, 24.69], [-0.57, 2.2, 24.69], [-0.58, 2.2, 22.43], [-2.71, 3.27, 22.33], [-2.8, 3.29, 20.05], [-0.51, 2.19, 20.28], [-5.93, 7.53, 31.34], [-4.86, 9.66, 31.5], [-8.08, 8.59, 29.19], [-5.93, 7.53, 29.23], [-5.94, 7.53, 26.95], [-7.01, 5.39, 26.95], [-8.08, 8.59, 24.69], [-5.94, 7.53, 24.69], [-5.95, 7.51, 22.45], [-8.08, 8.58, 22.35], [-8.09, 8.54, 20.07], [-5.94, 7.51, 20.29], [-2.72, 8.59, 31.34], [-1.64, 0.06, 31.5], [-4.86, 9.66, 29.19], [-2.72, 8.59, 29.23], [-2.72, 8.59, 26.95], [-3.79, 6.46, 26.95], [-4.86, 9.66, 24.69], [-2.72, 8.59, 24.69], [-2.69, 8.57, 22.45], [-4.85, 9.66, 22.38], [-4.79, 9.66, 20.18], [-2.72, 8.61, 20.27], [-10.23, 9.66, 31.34], [-9.15, 1.13, 31.5], [-1.64, 0.06, 29.19], [-10.23, 9.66, 29.23], [-10.23, 9.66, 26.95], [-0.57, 7.53, 26.95], [-1.64, 0.06, 24.69], [-10.23, 9.66, 24.69], [-10.23, 9.64, 22.42], [-1.64, 0.07, 22.34], [-1.73, 0.1, 20.12], [-10.13, 9.61, 20.27], [-4.86, 4.33, 31.34], [-3.79, 6.46, 31.5], [-7.01, 5.39, 29.19], [-4.86, 4.33, 29.23], [-4.86, 4.33, 26.95], [-5.94, 2.2, 26.95], [-7.01, 5.39, 24.69], [-4.86, 4.33, 24.69], [-4.85, 4.34, 22.47], [-7.01, 5.4, 22.36], [-6.97, 5.33, 20.1], [-4.89, 4.35, 20.32], [-1.64, 5.39, 31.34], [-0.57, 7.53, 31.5], [-3.79, 6.46, 29.19], [-1.64, 5.39, 29.23], [-1.64, 5.39, 26.95], [-2.72, 3.26, 26.95], [-3.79, 6.46, 24.69], [-1.64, 5.39, 24.69], [-1.64, 5.4, 22.42], [-3.79, 6.47, 22.34], [-3.84, 6.45, 20.08], [-1.71, 5.46, 20.25], [-9.15, 6.46, 31.34], [-8.08, 8.59, 31.5], [-0.57, 7.53, 29.19], [-9.15, 6.46, 29.23], [-9.15, 6.46, 26.95], [-10.23, 4.33, 26.95], [-0.57, 7.53, 24.69], [-9.15, 6.46, 24.69], [-9.16, 6.46, 22.44], [-0.57, 7.52, 22.31], [-0.59, 7.48, 19.98], [-9.19, 6.48, 20.24], [-8.08, 3.26, 31.34], [-7.0, 5.39, 31.5], [-10.23, 4.33, 29.19], [-8.08, 3.26, 29.23], [-8.08, 3.26, 26.95], [-9.15, 1.13, 26.95], [-10.23, 4.33, 24.69], [-8.08, 3.26, 24.69], [-8.08, 3.26, 22.46], [-10.22, 4.33, 22.37], [-10.1, 4.3, 20.14], [-8.04, 3.25, 20.25]], "relaxed_positions_A": [[-1.46, 5.78, 6.9], [-0.44, 3.08, 7.46], [-0.81, 0.15, 7.47], [-3.32, 7.18, 7.65], [-0.63, 8.04, 7.85], [-3.08, 4.17, 7.75], [-3.36, 1.36, 8.04], [-4.03, 9.57, 7.7], [-5.27, 5.48, 8.75], [-1.24, 1.71, 9.27], [-2.41, 9.52, 9.58], [-2.06, 6.74, 9.97], [-4.51, 2.97, 9.95], [-1.83, 3.95, 10.2], [-5.03, 10.63, 10.08], [-4.72, 7.83, 10.42], [-3.89, 5.25, 10.75], [-2.71, 1.37, 11.21], [-1.41, 8.42, 11.68], [-0.53, 5.65, 12.13], [-0.43, 2.8, 12.32], [-3.52, 9.56, 12.32], [-0.84, 10.62, 12.62], [-3.11, 6.71, 12.62], [-3.21, 3.86, 12.81], [-4.12, 1.18, 13.14], [-5.42, 8.09, 13.72], [-1.19, 4.23, 14.14], [-2.18, 1.24, 14.68], [-2.37, 8.98, 14.88], [-4.51, 5.61, 14.79], [-1.87, 6.34, 15.05], [-4.82, 2.69, 15.01], [-4.56, 10.6, 15.47], [-4.44, 8.07, 16.01], [-2.45, 3.63, 16.09], [-1.71, -0.02, 16.75], [-0.71, 7.47, 17.2], [-1.23, 4.94, 18.19], [-3.85, 0.84, 18.04], [-1.04, 1.98, 18.06], [-2.9, 8.81, 18.15], [-3.49, 6.17, 17.35], [-4.2, 3.72, 17.7], [-6.65, 10.68, 18.42], [-6.82, 5.78, 6.9], [-5.8, 3.08, 7.46], [-6.18, 0.15, 7.47], [-8.69, 7.18, 7.65], [-6.0, 8.04, 7.85], [-8.44, 4.17, 7.75], [-8.73, 1.36, 8.04], [-9.39, 9.57, 7.7], [-10.64, 5.48, 8.75], [-6.6, 1.71, 9.27], [-7.77, 9.52, 9.58], [-7.42, 6.74, 9.97], [-9.88, 2.97, 9.95], [-7.19, 3.95, 10.2], [-10.4, 10.63, 10.08], [-10.09, 7.83, 10.42], [-9.26, 5.25, 10.75], [-8.07, 1.37, 11.21], [-6.78, 8.42, 11.68], [-5.9, 5.65, 12.13], [-5.8, 2.8, 12.32], [-8.89, 9.56, 12.32], [-6.21, 10.62, 12.62], [-8.48, 6.71, 12.62], [-8.58, 3.86, 12.81], [-9.54, 1.14, 13.22], [-0.06, 8.0, 13.67], [-6.52, 4.38, 14.2], [-7.51, 1.77, 14.41], [-7.79, 9.22, 14.62], [-9.89, 5.45, 14.69], [-7.26, 6.57, 15.23], [-10.43, 2.51, 15.19], [-10.35, 10.32, 15.34], [-9.49, 7.61, 15.73], [-8.08, 4.01, 16.01], [-6.88, 0.16, 16.13], [-5.62, 7.88, 18.19], [-6.2, 5.28, 17.52], [-8.86, 1.34, 17.2], [-6.27, 2.47, 17.36], [-8.15, 8.74, 17.35], [-8.89, 6.18, 18.1], [-9.86, 3.66, 17.56], [-10.53, 9.93, 18.21], [-6.98, 0.08, 31.34], [-5.9, 2.21, 31.5], [-9.12, 1.15, 29.19], [-6.98, 0.08, 29.23], [-6.98, 0.08, 26.94], [-8.05, 8.61, 26.94], [-9.12, 1.15, 24.69], [-6.98, 0.08, 24.69], [-7.01, 0.06, 22.46], [-9.12, 1.15, 22.35], [-9.12, 1.21, 20.08], [-6.99, 0.09, 20.41], [-3.76, 1.15, 31.34], [-2.68, 3.28, 31.5], [-5.91, 2.21, 29.19], [-3.76, 1.15, 29.23], [-3.76, 1.15, 26.94], [-4.83, 9.68, 26.94], [-5.91, 2.21, 24.69], [-3.76, 1.15, 24.69], [-3.74, 1.16, 22.47], [-5.91, 2.23, 22.39], [-5.9, 2.26, 20.16], [-3.77, 1.17, 20.26], [-0.54, 2.21, 31.34], [-10.19, 4.35, 31.5], [-2.69, 3.28, 29.19], [-0.54, 2.21, 29.23], [-0.54, 2.21, 26.94], [-1.61, 0.08, 26.94], [-2.69, 3.28, 24.69], [-0.54, 2.21, 24.69], [-0.57, 2.23, 22.43], [-2.69, 3.29, 22.33], [-2.75, 3.28, 20.08], [-0.47, 2.18, 20.28], [-5.91, 7.54, 31.34], [-4.83, 9.68, 31.5], [-8.05, 8.61, 29.19], [-5.91, 7.54, 29.23], [-5.91, 7.54, 26.94], [-6.98, 5.41, 26.94], [-8.05, 8.61, 24.69], [-5.91, 7.54, 24.69], [-5.93, 7.54, 22.45], [-8.05, 8.59, 22.36], [-8.06, 8.56, 20.09], [-5.93, 7.54, 20.28], [-2.69, 8.61, 31.34], [-1.61, 0.08, 31.5], [-4.83, 9.68, 29.19], [-2.69, 8.61, 29.23], [-2.69, 8.61, 26.94], [-3.76, 6.48, 26.94], [-4.83, 9.68, 24.69], [-2.69, 8.61, 24.69], [-2.66, 8.58, 22.45], [-4.82, 9.68, 22.39], [-4.78, 9.71, 20.21], [-2.68, 8.61, 20.28], [-10.2, 9.68, 31.34], [-9.12, 1.15, 31.5], [-1.62, 0.08, 29.19], [-10.2, 9.68, 29.23], [-10.2, 9.68, 26.94], [-0.54, 7.54, 26.94], [-1.61, 0.08, 24.69], [-10.2, 9.68, 24.69], [-10.19, 9.68, 22.42], [-1.61, 0.08, 22.35], [-1.67, 0.09, 20.13], [-10.13, 9.62, 20.26], [-4.83, 4.35, 31.34], [-3.76, 6.48, 31.5], [-6.98, 5.41, 29.19], [-4.83, 4.35, 29.23], [-4.83, 4.35, 26.94], [-5.91, 2.21, 26.94], [-6.98, 5.41, 24.69], [-4.83, 4.35, 24.69], [-4.8, 4.36, 22.47], [-6.98, 5.41, 22.37], [-6.94, 5.33, 20.08], [-4.87, 4.39, 20.36], [-1.61, 5.41, 31.34], [-0.54, 7.54, 31.5], [-3.76, 6.48, 29.19], [-1.61, 5.41, 29.23], [-1.61, 5.41, 26.94], [-2.69, 3.28, 26.94], [-3.76, 6.48, 24.69], [-1.61, 5.41, 24.69], [-1.6, 5.4, 22.43], [-3.76, 6.48, 22.35], [-3.8, 6.48, 20.1], [-1.64, 5.48, 20.26], [-9.12, 6.48, 31.34], [-8.05, 8.61, 31.5], [-0.54, 7.54, 29.19], [-9.12, 6.48, 29.23], [-9.12, 6.48, 26.94], [-10.2, 4.35, 26.94], [-0.54, 7.54, 24.69], [-9.12, 6.48, 24.69], [-9.14, 6.49, 22.45], [-0.54, 7.54, 22.32], [-0.57, 7.52, 20.05], [-9.14, 6.5, 20.24], [-8.05, 3.28, 31.34], [-6.98, 5.41, 31.5], [-10.2, 4.34, 29.19], [-8.05, 3.28, 29.23], [-8.05, 3.28, 26.94], [-9.12, 1.15, 26.94], [-10.2, 4.35, 24.69], [-8.05, 3.28, 24.69], [-8.06, 3.27, 22.46], [-10.19, 4.35, 22.38], [-10.11, 4.35, 20.16], [-8.01, 3.27, 20.29]], "largest_force_eV_per_A": 0.079}, "notes_on_the_results": {"warnings": ["The joined cell has rearranged, moving an atom of Pd in Pd₇Se₂ by 1.3 Å, and another search could end elsewhere."]}, "run_times": ["structure search with the learned potential PET-MAD and D3 (210 atoms): 523 s on 16 vCPUs (AMD EPYC).", "r²SCAN+rVV10 relaxation of a slab in our DFT code, 7 runs (90 to 210 atoms): 46 to 699 s each on 16 vCPUs (AMD EPYC).", "r²SCAN+rVV10 single point of a slab in our DFT code, 3 runs (210 atoms): 488 to 928 s each on 60 vCPUs (AMD EPYC, Intel Xeon).", "r²SCAN+rVV10 single point of a slab in our DFT code, 4 runs (90 to 120 atoms): 47 to 229 s each on 16 vCPUs (AMD EPYC)."]}